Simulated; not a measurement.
{"material": "HfO2 with Sn on 6.25% of the cation sites, as a (001) film at 0% biaxial strain", "series": ["HfO2 with 2 X on cation sites, in a cell of 32 formula units, as a (001) film at 0% strain: the element X changes", "Fluorite oxides with 2 Sn on cation sites, in a cell of 32 formula units, as a (001) film at 0% strain: the host changes", "HfO2 with 2 Sn on cation sites, in a cell of 32 formula units, as a (001) film: the strain changes"], "method": "Plane-wave PAW DFT in our DFT code, with static nuclei, in a neutral periodic cell of 32 formula units, Hf30Sn2O64. Structures were searched with the learned potential PET-MAD, which also proposed the steps, and relaxed on r²SCAN+rVV10's forces at the k-point (¼, ¼, ¼). Values in r²SCAN, PBEsol and LDA are each relaxed again in that functional, on its own lattice, and HSE06's are single points on the r²SCAN+rVV10 structures. Energies, gaps and charges are taken on four k-points that include Γ, after a search for lower electronic states, which also tries spin in the main method, and in the others if the gap is narrow. A gap is between the last filled and the first empty level there, a defect's included. The smooth cutoff is centred at 570 eV, or 510 eV in HSE06. The film is a bulk cell with no surfaces, whose plane is held at this strain from the same composition's stress-free polar phase (positive is tensile). It can stretch and shear out of that plane. The polar phase's long axis is a, its polar and spacer layers alternate along b, and its polar axis is c. Space groups are those of the pure oxides. The starting state was tested for a plateau by relaxing its atoms further, towards 0.001 eV/Å, and then its cell if they moved, and any fall of over 0.5 meV per formula unit was kept. The reversed states and any minimum on a route weren't tested so. The cations are in one fixed quasi-random arrangement. Coordinations are Hoppe's effective ones, with their weighted bond lengths. The dopants' and vacancies' sites aren't searched again in the reversed state, so it can differ in energy. Uniform reversal is a climbing elastic band on which the rows of anions along c are held in step, as is the ions' net shift along a and b. The atoms are otherwise free. A barrier is its top over the starting state. That top wasn't tested for a second unstable direction, so a lower way may lie beside it. The polarisation is half the charge that a reversal moves along c, by Berry phases. Those phases, and the images' and the reversed state's energies, are at (¼, ¼, ¼). The steepest slope is the field along c at which the band's own path would run downhill throughout. Nothing is relaxed in a field, so it only estimates the intrinsic coercive field. Real films switch by nuclei and moving walls, at lower fields. The free path holds no atoms, and its barrier depends on the cell's size. It was searched with PET-MAD, on which its way between the saddles rests. The other methods have only the saddle that is highest in the main one.", "known_errors": ["The checks against measurements give mean differences, for r²SCAN+rVV10 unless another method is named. Our marks were set beforehand. A value's is in brackets, and changes between compositions or stresses have to be within 50% of their size, with 80% going the right way.", "The polarisation by the tetragonal route, against spontaneous ones inferred from Y-doped HfO2 films: 12% off on 3 values (mark 20%). This met our marks.", "That polarisation, against √3 times the remanent one of (111) HfO2 films with Ce, Y or Zr: 2.1 times as large on 5 values (mark 20%); the changes are 46% off; 2 of 2 go the right way. This missed our marks. A remanent value counts only the part of a film that is polar and switches.", "The steepest slope of a uniform reversal's energy against its polarisation, on the route where it's least, against the coercive fields along c of (111) HfO2 films with Ce, Y or Zr: 7.7 times as large on 5 values (mark 50%). This missed our marks. Films switch by nuclei and moving walls.", "Barriers have no measured values. Other dopants weren't checked, nor the effects of vacancies or strain.", "VASP's r²SCAN+rVV10 differs by 4% on 22 barriers (of 74 meV per formula unit on average).", "In undoped crystals, on 24 barriers (of 106 meV per formula unit on average), the differences from the RPA are 5% for r²SCAN+rVV10, 7% for r²SCAN, 5% for PBEsol, 9% for LDA and 12% for HSE06.", "The free path is searched twice, the second time harder, and the lower sound one is kept. ", "Our DFT code warns that the Berry phases' mesh is coarse, but 2×2×4 k-points changed 15 polarisations by 0.3% at most.", "Another quasi-random arrangement of the dopants changed 48 uniform barriers by 11% on average, and 37 meV per formula unit at most."], "starting_state": {"r²SCAN+rVV10": {"a_b_c_A": [5.235, 5.015, 5.046], "angles_deg": [90.2, 90.0, 90.0], "volume_per_cation_site_A3": 33.12, "by_element": {"Sn": {"coordination": 6.6, "bond_A": 2.116, "bader_charge_e": 2.6}, "Hf": {"coordination": 6.8, "bond_A": 2.132, "bader_charge_e": 2.73}, "O": {"coordination": 3.4, "bond_A": 2.129, "bader_charge_e": -1.36}}, "mean_anion_shifts_from_fluorite_A": {"tetragonal_along_a": 0.354, "polar_along_c": 0.281, "antipolar_along_c": 0.287}, "mean_stress_in_the_plane_GPa": 0.0}, "gap_eV": {"r²SCAN+rVV10": 4.47, "HSE06": 5.58}}, "uniform_reversal": {"by the tetragonal structure": {"motion": "The threefold oxygens go back through their fluorite sites, and the same layers end polar.", "barrier_meV_per_formula_unit": {"r²SCAN+rVV10": 84.2, "r²SCAN": 81.0, "PBEsol": 78.3, "LDA": 81.2, "HSE06": 75.7}, "polarisation_uC_per_cm2": {"r²SCAN+rVV10": 52.6, "r²SCAN": 50.1, "PBEsol": 52.8, "LDA": 55.6}, "steepest_slope_as_a_field_there_and_back_MV_per_cm": {"r²SCAN+rVV10": [20.5, 19.8], "r²SCAN": [19.6, 19.8], "PBEsol": [19.3, 18.5], "LDA": [20.2, 19.4]}, "reversed_state's_energy_meV_per_formula_unit": {"r²SCAN+rVV10": 0.6, "r²SCAN": 0.8, "PBEsol": 0.6, "LDA": 0.6}, "r²SCAN+rVV10": {"tetragonal_minimum": "yes", "anions'_mean_travel_against_the_cations_A": 0.561, "effective_charge_of_an_anion_over_that_travel_e": -1.94, "images": {"charge_switched_uC_per_cm2": [0.0, 7.0, 14.4, 22.9, 33.8, 43.2, 54.9, 63.3, 70.6, 82.4, 90.8, 98.1, 105.1], "energy_meV_per_formula_unit": [0.0, 12.6, 42.2, 72.3, 84.3, 80.4, 75.8, 80.1, 83.4, 70.2, 40.5, 12.7, 0.6], "largest_force_left_eV_per_A": 0.03}}, "top": {"r²SCAN+rVV10": {"a_b_c_A": [5.235, 5.015, 5.071], "angles_deg": [90.0, 89.3, 90.0], "volume_per_cation_site_A3": 33.28, "by_element": {"Sn": {"coordination": 5.5, "bond_A": 2.052, "bader_charge_e": 2.59}, "Hf": {"coordination": 6.2, "bond_A": 2.116, "bader_charge_e": 2.73}, "O": {"coordination": 3.1, "bond_A": 2.113, "bader_charge_e": -1.36}}, "mean_anion_shifts_from_fluorite_A": {"tetragonal_along_a": 0.313, "polar_along_c": 0.093, "antipolar_along_c": 0.069}, "mean_stress_in_the_plane_GPa": -1.6}, "gap_eV": {"r²SCAN+rVV10": 4.78, "HSE06": 5.9}}}, "with the layers changing roles": {"motion": "The spacer layers turn polar as the polar ones turn into spacers. Halfway is the Pbcn structure, or the tetragonal one where the antipolar shift vanishes.", "barrier_meV_per_formula_unit": {"r²SCAN+rVV10": 82.6, "r²SCAN": 80.1, "PBEsol": 76.2, "LDA": 77.0, "HSE06": 75.7}, "polarisation_uC_per_cm2": {"r²SCAN+rVV10": 52.5, "r²SCAN": 50.0, "PBEsol": 52.8, "LDA": 55.5}, "steepest_slope_as_a_field_there_and_back_MV_per_cm": {"r²SCAN+rVV10": [17.1, 17.5], "r²SCAN": [16.9, 17.1], "PBEsol": [16.6, 16.7], "LDA": [17.5, 17.6]}, "reversed_state's_energy_meV_per_formula_unit": {"r²SCAN+rVV10": 0.0, "r²SCAN": 0.0, "PBEsol": 0.0, "LDA": 0.0}, "antipolar_shift_near_halfway_A": {"r²SCAN+rVV10": 0.03, "r²SCAN": 0.05, "PBEsol": 0.02, "LDA": 0.02}, "r²SCAN+rVV10": {"anions'_mean_travel_against_the_cations_A": 0.561, "effective_charge_of_an_anion_over_that_travel_e": -1.94, "images": {"charge_switched_uC_per_cm2": [0.0, 7.8, 15.6, 24.3, 33.3, 41.8, 54.4, 64.3, 72.7, 81.7, 89.7, 97.3, 105.0], "energy_meV_per_formula_unit": [0.0, 11.2, 36.9, 64.7, 79.6, 82.5, 82.1, 82.5, 78.8, 63.2, 36.6, 11.2, 0.0], "largest_force_left_eV_per_A": 0.04}}, "top": {"r²SCAN+rVV10": {"a_b_c_A": [5.235, 5.015, 5.057], "angles_deg": [90.6, 90.1, 90.0], "volume_per_cation_site_A3": 33.19, "by_element": {"Sn": {"coordination": 5.6, "bond_A": 2.067, "bader_charge_e": 2.59}, "Hf": {"coordination": 6.3, "bond_A": 2.123, "bader_charge_e": 2.74}, "O": {"coordination": 3.1, "bond_A": 2.119, "bader_charge_e": -1.36}}, "mean_anion_shifts_from_fluorite_A": {"tetragonal_along_a": 0.3, "polar_along_c": 0.052, "antipolar_along_c": 0.06}, "mean_stress_in_the_plane_GPa": -1.0}, "gap_eV": {"r²SCAN+rVV10": 4.71, "HSE06": 5.81}}}, "across the cation planes": {"motion": "The threefold oxygens go on through a plane of cations, by the Pbcm structure. That moves charge the opposite way to the other two routes.", "barrier_meV_per_formula_unit": {"r²SCAN+rVV10": 168.2, "r²SCAN": 182.9, "PBEsol": 170.3, "LDA": 166.1, "HSE06": 199.2}, "polarisation_uC_per_cm2": {"r²SCAN+rVV10": 69.5, "r²SCAN": 71.3, "PBEsol": 69.2, "LDA": 68.6}, "steepest_slope_as_a_field_there_and_back_MV_per_cm": {"r²SCAN+rVV10": [17.1, 17.2], "r²SCAN": [18.0, 18.0], "PBEsol": [17.4, 17.4], "LDA": [17.8, 17.8]}, "reversed_state's_energy_meV_per_formula_unit": {"r²SCAN+rVV10": 0.2, "r²SCAN": 0.2, "PBEsol": 0.2, "LDA": 0.2}, "r²SCAN+rVV10": {"anions'_mean_travel_against_the_cations_A": 0.701, "effective_charge_of_an_anion_over_that_travel_e": -2.05, "images": {"charge_switched_uC_per_cm2": [0.0, 8.0, 18.3, 31.7, 48.7, 69.5, 90.4, 107.5, 121.0, 131.4, 139.1], "energy_meV_per_formula_unit": [0.0, 10.6, 42.2, 89.4, 141.5, 168.1, 141.3, 88.8, 41.2, 9.9, 0.2], "largest_force_left_eV_per_A": 0.05}}, "top": {"r²SCAN+rVV10": {"a_b_c_A": [5.235, 5.015, 4.92], "angles_deg": [90.1, 90.0, 90.0], "volume_per_cation_site_A3": 32.29, "by_element": {"Sn": {"coordination": 5.9, "bond_A": 2.082, "bader_charge_e": 2.59}, "Hf": {"coordination": 6.2, "bond_A": 2.117, "bader_charge_e": 2.72}, "O": {"coordination": 3.1, "bond_A": 2.101, "bader_charge_e": -1.36}}, "mean_anion_shifts_from_fluorite_A": {"tetragonal_along_a": 0.369, "polar_along_c": 0.615, "antipolar_along_c": 0.615}, "mean_stress_in_the_plane_GPa": 0.4}, "gap_eV": {"r²SCAN+rVV10": 4.49, "HSE06": 5.49}}}}, "easiest_uniform_route": {"r²SCAN+rVV10": "with the layers changing roles or by the tetragonal structure (within 2 meV)", "r²SCAN": "with the layers changing roles or by the tetragonal structure (within 2 meV)", "PBEsol": "with the layers changing roles", "LDA": "with the layers changing roles", "HSE06": "by the tetragonal structure or with the layers changing roles (within 2 meV)"}, "lowest_free_path_found": {"search": "PET-MAD relaxed 14 paths, towards 3 reversed states. The one that was kept, by its r²SCAN+rVV10 top, began as the route across the cation planes, taken by single rows of oxygen. It has 8 high summits in PET-MAD, of which r²SCAN+rVV10 refined 1.", "barrier_meV_per_formula_unit": {"r²SCAN+rVV10": 39.9, "r²SCAN": 40.8, "PBEsol": 36.5, "LDA": 38.4, "HSE06": 42.9}, "PET-MAD": {"deepest_well_on_the_way_under_both_polar_states_meV_per_formula_unit": 12}, "r²SCAN+rVV10": {"barrier_eV_per_cell": 1.28, "barrier_over_the_lowest_uniform_one": 0.48, "rows_of_oxygen_at_the_top": {"under a fifth of the way": 0, "on their way": 4, "over four fifths of the way": 4}}, "top": {"r²SCAN+rVV10": {"a_b_c_A": [5.235, 5.015, 5.06], "angles_deg": [87.3, 89.9, 90.0], "volume_per_cation_site_A3": 33.17, "by_element": {"Sn": {"coordination": 6.6, "bond_A": 2.122, "bader_charge_e": 2.6}, "Hf": {"coordination": 6.7, "bond_A": 2.129, "bader_charge_e": 2.73}, "O": {"coordination": 3.4, "bond_A": 2.126, "bader_charge_e": -1.36}}, "mean_anion_shifts_from_fluorite_A": {"tetragonal_along_a": 0.297, "polar_along_c": 0.853, "antipolar_along_c": 0.85}, "mean_stress_in_the_plane_GPa": 0.7}, "gap_eV": {"r²SCAN+rVV10": 4.45, "HSE06": 5.54}}}, "changes": {"from": "HfO2 with Sn on 6.25% of the cation sites, stress-free", "the barrier to uniform reversal by the tetragonal structure, in meV per formula unit": {"r²SCAN+rVV10": 1.2, "r²SCAN": -0.6, "PBEsol": 2.4, "LDA": 5.8, "HSE06": -0.9, "methods_agree_on_the_sign": "too close to tell"}, "the barrier to uniform reversal with the layers changing roles, in meV per formula unit": "Not compared, as the two cases' bands pass by different structures halfway.", "the barrier to uniform reversal across the cation planes, in meV per formula unit": {"r²SCAN+rVV10": 1.9, "r²SCAN": 2.2, "PBEsol": 1.7, "LDA": 1.9, "HSE06": 1.5, "methods_agree_on_the_sign": "too close to tell"}, "the barrier on the lowest free path found, in meV per formula unit": {"r²SCAN+rVV10": -20.9, "PBEsol": -23.3, "LDA": -20.7, "methods_agree_on_the_sign": "yes"}, "the polarisation that reverses by the tetragonal structure, in μC/cm²": {"r²SCAN+rVV10": -0.1, "r²SCAN": -0.2, "PBEsol": -0.1, "LDA": 0.0, "methods_agree_on_the_sign": "too close to tell"}, "the polarisation that reverses across the cation planes, in μC/cm²": {"r²SCAN+rVV10": 0.1, "r²SCAN": 0.1, "PBEsol": 0.0, "LDA": 0.0, "methods_agree_on_the_sign": "too close to tell"}}, "r²SCAN+rVV10_structure_at_the_top_with_the_layers_changing_roles": {"cell_A": [[10.47, 0.0, 0.0], [0.0, 10.031, 0.0], [-0.012, -0.105, 10.114]], "fractional_positions": {"Sn": "0.0164 0.0010 0.0144; 0.2339 0.5000 0.2673", "Hf": "0.0030 0.0016 0.5163; 0.9944 0.2448 0.2631; 0.9924 0.2526 0.7667; 0.0098 0.5038 0.0108; 0.0015 0.5003 0.5184; 0.9920 0.7457 0.2649; 0.9951 0.7540 0.7664; 0.2413 0.0000 0.2681; 0.2461 0.0020 0.7617; 0.2562 0.2538 0.0171; 0.2575 0.2443 0.5132; 0.2454 0.5015 0.7625; 0.2592 0.7517 0.0160; 0.2551 0.7442 0.5126; 0.4997 0.0029 0.0175; 0.5055 0.9991 0.5133; 0.5036 0.2500 0.2666; 0.4946 0.2493 0.7644; 0.5009 0.5041 0.0170; 0.5052 0.4977 0.5136; 0.5031 0.7495 0.2666; 0.4953 0.7485 0.7633; 0.7488 0.9974 0.2634; 0.7453 0.0038 0.7676; 0.7468 0.2504 0.0135; 0.7546 0.2478 0.5154; 0.7495 0.4984 0.2630; 0.7456 0.5029 0.7677; 0.7481 0.7510 0.0135; 0.7538 0.7486 0.5167", "O": "0.1529 0.1286 0.1401; 0.1002 0.1247 0.3890; 0.1503 0.1299 0.6394; 0.0968 0.1330 0.8904; 0.0931 0.3787 0.1490; 0.1569 0.3762 0.4010; 0.0928 0.3841 0.6533; 0.1556 0.3844 0.9011; 0.1537 0.6289 0.1395; 0.0980 0.6241 0.3897; 0.1498 0.6298 0.6398; 0.1004 0.6340 0.8899; 0.0931 0.8779 0.1506; 0.1551 0.8763 0.4004; 0.0933 0.8843 0.6522; 0.1572 0.8845 0.9012; 0.4024 0.1378 0.1361; 0.3525 0.1113 0.3919; 0.4001 0.1176 0.6412; 0.3458 0.1217 0.8909; 0.3462 0.3872 0.1493; 0.4112 0.3551 0.4079; 0.3432 0.3657 0.6513; 0.4046 0.3679 0.9012; 0.4068 0.6411 0.1323; 0.3495 0.6091 0.3885; 0.3999 0.6180 0.6400; 0.3491 0.6198 0.8906; 0.3464 0.8844 0.1463; 0.4060 0.8587 0.4045; 0.3426 0.8643 0.6516; 0.4059 0.8680 0.9001; 0.6522 0.1262 0.1401; 0.6023 0.1247 0.3890; 0.6497 0.1279 0.6391; 0.5951 0.1299 0.8910; 0.5956 0.3815 0.1495; 0.6576 0.3788 0.3995; 0.5946 0.3808 0.6520; 0.6527 0.3849 0.9014; 0.6533 0.6259 0.1395; 0.6004 0.6247 0.3894; 0.6504 0.6278 0.6399; 0.5988 0.6305 0.8902; 0.5950 0.8822 0.1501; 0.6551 0.8784 0.3999; 0.5940 0.8803 0.6508; 0.6538 0.8850 0.9017; 0.9026 0.1051 0.1400; 0.8508 0.1215 0.3896; 0.9003 0.1255 0.6389; 0.8433 0.1372 0.8826; 0.8426 0.3533 0.1564; 0.9079 0.3676 0.4004; 0.8443 0.3740 0.6478; 0.9016 0.3807 0.8978; 0.9026 0.6076 0.1434; 0.8490 0.6217 0.3904; 0.9005 0.6269 0.6392; 0.8500 0.6329 0.8869; 0.8396 0.8514 0.1587; 0.9053 0.8694 0.4005; 0.8442 0.8729 0.6497; 0.9035 0.8828 0.9006"}}, "run_times": ["tighter r²SCAN+rVV10 relaxations of the phases in our DFT code, 7 runs (96 atoms): 57 to 194 s each on 8 vCPUs (AMD EPYC 9755, Intel Xeon).", "one route's r²SCAN+rVV10 relaxations and elastic bands in our DFT code, with starts and steps from PET-MAD, 4 runs (96 atoms): 800 to 1,931 s each on 8 vCPUs (AMD EPYC 9755).", "a search for paths with PET-MAD, and its r²SCAN+rVV10 saddles in our DFT code, 2 runs (96 atoms): 1,257 to 2,157 s each on 16 vCPUs (AMD EPYC 9755).", "r²SCAN+rVV10 single points in our DFT code, with a search for lower electronic states and Bader charges (96 atoms): 2,325 s on 8 vCPUs (AMD EPYC 9755).", "the phases, bands and saddle relaxed again in r²SCAN, in our DFT code, with steps from PET-MAD (96 atoms): 3,011 s on 8 vCPUs (AMD EPYC 9755).", "tighter r²SCAN relaxations of the phases in our DFT code (96 atoms): 581 s on 8 vCPUs (AMD EPYC 9755).", "r²SCAN single points in our DFT code, with a search for lower electronic states (96 atoms): 1,496 s on 8 vCPUs (AMD EPYC 9755).", "the phases, bands and saddle relaxed again in PBEsol, in our DFT code, with steps from PET-MAD (96 atoms): 1,664 s on 8 vCPUs (AMD EPYC 9755).", "tighter PBEsol relaxations of the phases in our DFT code (96 atoms): 368 s on 8 vCPUs (AMD EPYC 9755).", "PBEsol single points in our DFT code, with a search for lower electronic states (96 atoms): 606 s on 8 vCPUs (AMD EPYC 9755).", "the phases, bands and saddle relaxed again in LDA, in our DFT code, with steps from PET-MAD (96 atoms): 1,652 s on 8 vCPUs (AMD EPYC 9755).", "tighter LDA relaxations of the phases in our DFT code (96 atoms): 293 s on 8 vCPUs (AMD EPYC 9755).", "LDA single points in our DFT code, with a search for lower electronic states (96 atoms): 361 s on 8 vCPUs (AMD EPYC 9755).", "HSE06 single points in our DFT code, with a search for lower electronic states (96 atoms): 84 s on one H100.", "r²SCAN+rVV10 single points in our DFT code, with a search for lower electronic states and Berry phases (96 atoms): 3,102 s on 8 vCPUs (AMD EPYC 9755).", "r²SCAN single points in our DFT code, with a search for lower electronic states and Berry phases (96 atoms): 2,892 s on 8 vCPUs (AMD EPYC 9755).", "PBEsol single points in our DFT code, with a search for lower electronic states and Berry phases (96 atoms): 748 s on 8 vCPUs (AMD EPYC 9755).", "LDA single points in our DFT code, with a search for lower electronic states and Berry phases (96 atoms): 716 s on 8 vCPUs (AMD EPYC 9755)."]}